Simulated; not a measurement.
{"formula": "ZrTaN", "space_group": "P4/nmm", "property": "band gap", "method": {"name": "HSE06, without phonons or spin–orbit coupling, but for the values that name the coupling", "program": "dft", "known_error": "In our tests HSE06 closed several narrow gaps, of up to 0.3 eV, and an optical one of 0.75 eV. A zero can also be false where the real crystal has a lower symmetry."}, "notes": ["The calculation keeps the crystal's symmetry, so it could miss a gap that needs orbitals or charges to order, or atoms to pair."], "values": {"band_gap_eV": 0.0, "band_gap_with_spin_orbit_eV": 0.0}, "structure": {"origin_choice": 2, "cell": {"a": 3.34, "c": 7.779}, "sites": [["Zr", "2c", 0.25, 0.25, 0.1442], ["Ta", "2c", 0.25, 0.25, 0.5878], ["N", "2c", 0.25, 0.25, 0.859]], "relaxed_in": "r²SCAN", "starting_structure": "a calculated one from the Alexandria database"}, "ground_state": {"method": "r²SCAN", "program": "dft", "energy_above_hull_meV_per_atom": 33, "band_gap_eV": 0.0, "band_gap_with_spin_orbit_eV": 0.0, "magnetic_order": "none"}, "notes_on_the_results": {"notes": ["When HSE06 is made self-consistent with spin–orbit coupling, there is still no gap."]}, "run_times": {"this_property": ["HSE06 single point with band energies (6 atoms, 216 k-points, bands at 7 k-points): 54 s on 16 vCPUs (AMD EPYC).", "HSE06 single point (6 atoms, 216 k-points): 25 s on 16 vCPUs (Intel Xeon).", "r²SCAN+SOC single point with band energies (6 atoms, 294 k-points, with a search for the band edges over many further k-points): 10 s on 16 vCPUs (AMD EPYC).", "HSE06+SOC single point with band energies (6 atoms, 216 k-points, bands at 4 k-points): 2.9 min on 16 vCPUs (AMD EPYC).", "Together these used 70 vCPU-minutes."]}}